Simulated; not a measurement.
{"formula": "CsLaTe2", "space_group": "R-3m", "property": "effective masses", "method": {"name": "r²SCAN+rVV10 without spin–orbit coupling or phonons, as the bare bands' conductivity masses, averaged over each edge's carriers at 300 K", "program": "The DFT code and BoltzTraP2 26.3.1", "known_error": "In our tests against HSE06 with spin–orbit coupling, r²SCAN's mean masses were 8% off for the electrons of 12 semiconductors and 13% off for the holes of nine, which were mostly too light."}, "notes": ["A carrier's mass is the harmonic mean over directions.", "The distance to the next band is the least at one k-point, among the states within 0.1 eV of the edge.", "Spin–orbit coupling on its heavy atoms can change the masses markedly.", "Spin–orbit coupling splits a degenerate valence top, and can make the holes' density-of-states mass lighter.", "Coordinates of k are in the reciprocal axes of the conventional cell.", "The remaining notes are on the crystal's structure and ground state.", "The gap in r²SCAN+rVV10 is typically 20 to 30% too narrow, by our tests.", "With spin–orbit coupling a gap in r²SCAN+rVV10 is usually too narrow, so it needn't be nearer the real one than the gap without."], "structure": {"cell": {"a": 4.729, "c": 26.561}, "sites": [["Cs", "3a", 0, 0, 0], ["La", "3b", 0, 0, 0.5], ["Te", "6c", 0, 0, 0.2329]], "relaxed_in": "r²SCAN+rVV10", "starting_structure": "a calculated one, made by putting other elements into a structure from the Materials Project or the Crystallography Open Database and relaxing it with the learned potential PET-OMat"}, "values": {"electron_mass_mₑ": 0.56, "electron_masses_by_direction_mₑ": {"in the ab plane": 0.53, "along c": 0.63}, "electron_density_of_states_mass_mₑ": 1.4, "effective_density_of_conduction_states_at_300_K_per_cm3": 4e+19, "conduction_bottom_at": "zone-boundary point k = (0, 0.5, 1)", "distance_to_the_next_conduction_band_eV": 0.95, "hole_mass_mₑ": 0.81, "hole_masses_by_direction_mₑ": {"in the ab plane": 0.6, "along c": 3.0}, "hole_density_of_states_mass_mₑ": 1.5, "effective_density_of_valence_states_at_300_K_per_cm3": 4.8e+19, "valence_top_at": "Γ", "distance_to_the_next_valence_band_eV": 0.0}, "ground_state": {"method": "r²SCAN+rVV10", "program": "dft", "energy_above_hull_meV_per_atom": 0, "magnetic_order": "none"}, "notes_on_the_results": {"notes": ["Two bands meet at the valence top, to within 5 meV."]}, "run_times": {"this_property": ["r²SCAN+rVV10 single point with band energies, 3 runs (4 atoms, 50 k-points): from 6 s (bands at 48 k-points) to 12 s (bands at 227 k-points) on 4 vCPUs, summing to 28 s.", "r²SCAN+rVV10 single point with band energies, 3 runs (4 atoms, 50 k-points): from 5 s to 8 s (both of those: bands at 320 k-points) on 16 vCPUs, summing to 20 s.", "BoltzTraP2, band interpolation and Boltzmann transport (4 atoms, 4 bands, 650 irreducible k-points): 26 s on 4 vCPUs (Intel Xeon).", "Together these used 8.9 vCPU-minutes."]}}